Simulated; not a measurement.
{"formula": "C26H36Cd2N2S6", "space_group": "P-1", "property": "refractive index and optical absorption", "method": {"name": "r²SCAN+rVV10 by independent particles, moved to HSE06's gap, without excitons, local fields, phonons or spin–orbit coupling", "program": "dft", "known_error": "In our tests on 54 crystals with direct gaps over 1.2 eV, it missed the refractive index measured below the gap by 3% on average, while Abbe numbers were about a quarter too high, and absorption near the edge was often only half the measured."}, "notes": ["Local fields, which are strong in a molecule or a molecular ion, would lower the index most along its bonds, and can halve the birefringence.", "The onsets share the error of HSE06's gap. In our tests on 150 semiconductors to which it gave 1 to 4 eV, HSE06 missed the measured gap by 0.3 eV on average, and was up to about 1 eV too narrow in ionic ones.", "Coordinates of k are in the reciprocal axes of the conventional cell.", "The remaining notes are on the crystal's structure and ground state.", "The gap in r²SCAN+rVV10 is typically 20 to 30% too narrow, by our tests."], "caution": "The crystal's structure or ground state is in some doubt; see the notes after the results.", "structure": {"cell": {"a": 8.664, "b": 9.319, "c": 11.225, "alpha": 105.24, "beta": 107.44, "gamma": 102.08}, "sites": [["N", "2i", 0.1419, 0.0478, 0.2813], ["H", "2i", 0.0521, 0.8782, 0.8257], ["H", "2i", 0.0116, 0.1878, 0.8032], ["H", "2i", 0.1059, -0.0281, 0.7177], ["H", "2i", 0.0283, 0.8972, 0.0805], ["H", "2i", 0.0386, 0.2235, 0.3509], ["H", "2i", 0.1229, 0.4206, 0.1917], ["H", "2i", 0.1342, 0.501, 0.8345], ["H", "2i", 0.1941, 0.8472, 0.185], ["H", "2i", 0.1132, 0.9517, 0.427], ["H", "2i", 0.2471, 0.1501, 0.4914], ["H", "2i", 0.2507, 0.5959, 0.4593], ["H", "2i", 0.3348, 0.8067, 0.7726], ["H", "2i", 0.2278, 0.1547, 0.1584], ["H", "2i", 0.3124, 0.2719, 0.3309], ["H", "2i", 0.3686, 0.7229, 0.9648], ["H", "2i", 0.3219, 0.9945, 0.4225], ["H", "2i", 0.4446, 0.6462, 0.3459], ["H", "2i", 0.386, 0.111, 0.2742], ["Cd", "2i", 0.4031, 0.3669, 0.829], ["C", "2i", -0.0052, 0.1101, 0.2716], ["C", "2i", 0.069, 0.455, 0.1072], ["C", "2i", 0.0764, 0.5002, 0.9078], ["C", "2i", 0.0844, 0.8891, 0.1782], ["C", "2i", 0.1477, 0.4541, 0.0152], ["C", "2i", 0.2119, 1.0354, 0.4161], ["C", "2i", 0.2773, 0.1547, 0.2598], ["C", "2i", 0.3599, 0.5532, 0.4775], ["C", "2i", 0.407, 0.8929, 0.8719], ["C", "2i", 0.3858, 0.4711, 0.5663], ["C", "2i", 0.4273, 0.8449, 0.9812], ["C", "2i", 0.4788, 0.0497, 0.8887], ["C", "2i", 0.4707, 0.581, 0.4128], ["S", "2i", 0.2351, 0.4341, 0.6397], ["S", "2i", 0.3243, 0.3835, 0.0348], ["S", "2i", 0.4504, 0.1082, 0.7481]], "relaxed_in": "r²SCAN+rVV10", "starting_structure": "a measured one from the Crystallography Open Database"}, "values": {"refractive_index_at_long_wavelengths": 1.84, "electronic_permittivity": 3.39, "refractive_index_at_589_nm": 1.91, "refractive_index_at_589_nm_by_polarisation": {"at 48° from b": 1.75, "at 24° from a": 1.95, "at 17° from c": 2.03}, "birefringence_at_long_wavelengths": 0.227, "birefringence_at_589_nm": 0.277, "abbe_number": 15, "onset_of_direct_absorption_at_1_per_μm_eV": 3.58, "onset_above_band_gap_eV": 0.01, "onset_of_direct_absorption_at_10_per_μm_eV": 4.01, "direct_absorption_at_589_nm_per_μm": 0, "efficiency_of_an_ideal_solar_cell_0.5_μm_thick_by_direct_absorption_percent": 0.9}, "ground_state": {"method": "r²SCAN+rVV10", "program": "dft", "energy_above_hull_meV_per_atom": 146, "magnetic_order": "none"}, "notes_on_the_results": {"notes": ["Every transition is moved up by 0.68 eV, which makes the least direct gap 3.57 eV, as in HSE06. That is also its band gap.", "The transition across r²SCAN+rVV10's least direct gap, at the zone-boundary point k = (−0.5, 0.5, 0.5), is weak: its Kane energy 2|p|²/m is 0.21 eV, as a mean over polarisations. The first transition at that point whose mean Kane energy is 1 eV or more lies 0.51 eV higher.", "Some polarisation reaches 1 per μm at 3.57 eV, and at 3.68 eV all of them do, a spread of 0.11 eV. The first polarisation lies at 7° from c and the last at 37° from b, 82° apart.", "Up to 11 eV, the mean ε₂, smoothed, has peaks of 5.5 at 4.2 eV, 4.5 at 5.9 eV and 2.8 at 9.9 eV.", "The remaining notes are on the crystal's structure and ground state.", "The crystal's relaxation moved far from the starting structure.", "Its volume ends 6% smaller than in the measured structure from which it began."]}, "run_times": {"this_property": ["HSE06 single point with band energies (72 atoms, 12 k-points, bands at 7 k-points): 65 s on 32 vCPUs (AMD EPYC).", "r²SCAN+rVV10 single point with independent-particle optics, 2 runs (72 atoms, 36 k-points): 57 s (1 k-point for the optics, 104 empty bands) and 39 min (184 empty bands) on 16 vCPUs (AMD EPYC).", "Together these used 11 vCPU-hours."]}}